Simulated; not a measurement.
{"formula": "Sc5TiNi6", "space_group": "Immm", "property": "relaxed structure and formation energy", "method": {"name": "r²SCAN", "program": "dft", "known_error": "On alloys and other crystals with few anions or none in our tests, it missed measured formation enthalpies by 0.05 eV per atom and volumes by 1.5% on average. Its competing phases and elements may have used any of our builds. Put on one zero, their energies agreed within 0.13 meV per atom in nine of ten, but about one magnetic run in fifty ended in another state."}, "notes": ["A learned potential took the relaxation's first steps, and DFT finished it. No distortion of lower symmetry was looked for, except any that an order of spins or orbitals brings, so the crystal may be unstable against one.", "The hull is built from a list of measured and predicted phases of these elements, in the same method. Most of those were relaxed by a learned potential and then loosely by DFT, which in a few left the potential's cell as it was.", "In our tests the cohesive energies of 22 transition metals missed by 0.4 eV per atom on average, and a compound carries its elements' errors in proportion.", "The states at the Fermi level are averaged over about 0.1 eV.", "A label such as Sc1 counts that element's sites, in the structure's order.", "The formation energy is relative to hcp Sc (ferromagnetic in r²SCAN, unlike the real metal; the moments lower that metal by about 40 meV per Sc atom), ω-Ti (lower in r²SCAN than its usual form) and ferromagnetic fcc Ni.", "Our list of phases has no other structure of this formula, so none was compared."], "structure": {"cell": {"a": 4.396, "b": 6.254, "c": 13.303}, "sites": [["Sc", "2a", 0, 0, 0], ["Sc", "4i", 0, 0, 0.3303], ["Sc", "4j", 0.5, 0, 0.1655], ["Ti", "2d", 0.5, 0, 0.5], ["Ni", "4h", 0, 0.226, 0.5], ["Ni", "8l", 0, 0.2659, 0.1548]], "relaxed_in": "r²SCAN", "before_relaxation": {"source": "a calculated one from the Alexandria database", "space_group": "Immm", "cell": {"a": 4.446, "b": 6.248, "c": 13.451}, "sites": [["Sc", "2a", 0, 0, 0], ["Sc", "4i", 0, 0, 0.3306], ["Sc", "4j", 0.5, 0, 0.1658], ["Ti", "2d", 0.5, 0, 0.5], ["Ni", "4h", 0, 0.2274, 0.5], ["Ni", "8l", 0, 0.265, 0.1549]]}}, "values": {"formation_energy_eV_per_atom": -0.444, "energy_above_hull_meV_per_atom": 18, "cohesive_energy_eV_per_atom": 4.84, "band_gap_eV": 0.0, "states_at_fermi_level_per_eV_per_atom": 0.76, "unenhanced_sommerfeld_coefficient_mJ_per_K2_per_mol_of_atoms": 1.79, "density_g_per_cm3": 5.67, "volume_Å3_per_atom": 15.24, "magnetic_order": "none", "dimensions_of_bonding": 3, "is_polar": false, "nearest_neighbours_Å": {"Ti–Ni": 2.53, "Sc–Ni": 2.65}, "neighbours": {"Sc1": "8 Ni (4 at 2.65 and 4 at 2.79 Å), 4 Sc at 3.11 Å and 2 Ti at 3.13 Å", "Sc2": "8 Ni (4 at 2.65, 2 at 2.66 and 2 at 2.87 Å), 4 Sc (2 at 3.10 and 2 at 3.13 Å) and 2 Ti at 3.15 Å", "Sc3": "8 Ni (4 at 2.76, 2 at 2.79 and 2 at 2.80 Å) and 6 Sc (2 at 3.10, 2 at 3.11 and 2 at 3.13 Å)", "Ti": "8 Ni (4 at 2.53 and 4 at 2.61 Å) and 6 Sc (2 at 3.13 and 4 at 3.15 Å)", "Ni1": "2 Ti at 2.61 Å, 6 Sc (2 at 2.66 and 4 at 2.79 Å) and 5 Ni (1 at 2.83 and 4 at 3.01 Å)", "Ni2": "1 Ti at 2.53 Å, 7 Sc at 2.65 to 2.87 Å and 3 Ni (1 at 2.93 and 2 at 3.01 Å)"}, "lowest_mixture_of_other_formulas": [{"formula": "ScNi", "space_group": "Pm-3m", "share_of_atoms": 0.5, "formation_energy_eV_per_atom": -0.466, "structure_is_from": "the Materials Project"}, {"formula": "Sc2TiNi3", "space_group": "Immm", "share_of_atoms": 0.5, "formation_energy_eV_per_atom": -0.458, "structure_is_by_analogy": true}], "energy_above_that_mixture_meV_per_atom": 18}, "notes_on_the_results": {"notes": ["The relaxed crystal is itself among the listed phases, one from Alexandria.", "No lower state came from starting with parallel or opposed spins."]}, "run_times": {"relaxation_and_ground_state": ["The learned potential PET-OMat, first guess at the structure, which DFT may not use (12 atoms): 8 s on 4 vCPUs (AMD EPYC).", "r²SCAN single point, 9 runs (12 atoms): from 12 s (200 k-points, light settings) to 43 s (200 k-points, spin-polarised, light settings) on 4 vCPUs (AMD EPYC), summing to 4.0 min.", "r²SCAN single point, 2 runs (24 atoms, 100 k-points, spin-polarised, light settings): 23 to 28 s each on 16 vCPUs (AMD EPYC).", "r²SCAN relaxation, 2 runs (12 atoms): 11 s (192 k-points, 5 steps) and 22 s (480 k-points, 4 steps) on 16 vCPUs (AMD EPYC).", "r²SCAN single point with band energies (12 atoms, 243 k-points, bands at 220 k-points): 18 s on 16 vCPUs (AMD EPYC).", "Together these used 44 vCPU-minutes."]}}